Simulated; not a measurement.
{"formula": "Ag2CdSnSe3S", "space_group": "Cm", "property": "self-trapping of a carrier as a small polaron", "of": {"carrier": "hole"}, "method": {"name": "r²SCAN+rVV10 supercell at one k-point, searched from several distortions in PBEsol, with the carrier's self-interaction avoided by taking its energy from an orbital of the distorted, neutral cell and its forces from a run with a twentieth of it", "program": "VASP 6.6.1, with our DFT code for the permittivities", "known_error": "In 34 cases in oxides and halides, of which only three were free holes, it agreed with measurement on whether a carrier traps itself."}, "notes": ["A starting distortion around a single atom was calculated for Ag, Se and S, and for no other element.", "Only a few of the crystal's bonds and sites were distorted, so a trap elsewhere isn't ruled out.", "The values leave out spin–orbit coupling.", "The remaining notes are on the crystal's structure and ground state.", "r²SCAN+rVV10 puts Cu's and Ag's filled d levels too high, so such a compound's gap is typically 0.6 to 1.1 eV too narrow, and can close."], "values": {"trapping_energy_eV": 0.0}, "structure": {"cell": {"a": 8.29, "b": 8.4, "c": 7.368, "beta": 123.9}, "sites": [["Ag", "4b", 0, 0.2329, 0], ["Cd", "2a", 0.4971, 0, 0.4806], ["Sn", "2a", 1.0028, 0, 0.4867], ["Se", "2a", 0.6324, 0, 0.2278], ["Se", "4b", 0.1202, 0.2434, 0.7351], ["S", "2a", 0.1245, 0, 0.253]], "relaxed_in": "r²SCAN+rVV10", "starting_structure": "a calculated one from the Open Quantum Materials Database"}, "ground_state": {"method": "r²SCAN+rVV10", "program": "our DFT code", "energy_above_hull_meV_per_atom": 18, "magnetic_order": "none"}, "notes_on_the_results": {"notes": ["The supercell has 48 atoms, and its images lie 11.2 Å apart. In that cell, at one mean-value k-point, away from Γ, VASP relaxed seven starting distortions with PBEsol, in which none bound the hole, and then the likeliest of them with r²SCAN+rVV10. In r²SCAN+rVV10, at that k-point, the undistorted cell's highest filled orbital is 42% on Ag, 38% on Se and 16% on S, counting only what lies within spheres about the atoms.", "No self-trapped hole was found. From the likeliest starting structure it spread too far to count as localised in both functionals, even when the forces that it exerts on the atoms were artificially increased. So the trapping energy is given as 0. A large polaron, wider than the cell, isn't ruled out."]}, "run_times": {"this_property": ["Our DFT code, r²SCAN single point, 2 runs (8 atoms): 12 s (45 k-points) and 30 s (180 k-points) on 4 vCPUs (AMD EPYC).", "Our DFT code, r²SCAN single point with band energies (8 atoms, 120 k-points, bands at 172 k-points): 19 s on 16 vCPUs (AMD EPYC).", "Our DFT code, r²SCAN single point with band energies (8 atoms, 120 k-points, bands at 5 k-points): 21 s on 4 vCPUs (AMD EPYC).", "Our DFT code, r²SCAN DFPT permittivity and Born charges with their ground state (8 atoms, 45 k-points): 2.2 min on 16 vCPUs (AMD EPYC).", "Our DFT code, r²SCAN DFPT Γ-point phonons with their ground state (8 atoms, 45 k-points): 7.6 min on 16 vCPUs (AMD EPYC)."]}}